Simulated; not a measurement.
{"formula": "Ti4AlPN2", "space_group": "P-6m2", "property": "electric field gradients and quadrupole couplings", "method": {"name": "r²SCAN", "program": "dft", "known_error": "In our tests on 74 crystals, 83 quadrupole couplings of various elements lay typically 10% from the measured ones, and within 25% four times in five, though small ones can be far off."}, "notes": ["The gradients are for atoms at rest. Vzz is the tensor's principal value of largest size. A coupling is the size of eQVzz/h, for the isotope's tabulated quadrupole moment Q (Stone, IAEA, INDC(NDS)-0833, 2021). A site's number counts its element's sites in the structure's order."], "caution": "Some of these results are doubtful; see the notes after them.", "values": {"sites": {"Ti1": {"Vzz_1e21_V_per_m2": -0.48, "asymmetry": 0.0, "isotope": "49Ti", "quadrupole_coupling_size_MHz": 2.86, "highest_NQR_line_MHz": 0.613}, "Ti2": {"Vzz_1e21_V_per_m2": 1.34, "asymmetry": 0.0, "isotope": "49Ti", "quadrupole_coupling_size_MHz": 7.98, "highest_NQR_line_MHz": 1.71}, "Al": {"Vzz_1e21_V_per_m2": -4.37, "asymmetry": 0.0, "Vzz_axis": "along c", "isotope": "27Al", "quadrupole_coupling_size_MHz": 15.5, "highest_NQR_line_MHz": 4.65}, "P": {"Vzz_1e21_V_per_m2": -2.72, "asymmetry": 0.0}, "N": {"Vzz_1e21_V_per_m2": 0.08, "asymmetry": 0.0, "isotope": "14N", "quadrupole_coupling_size_MHz": 0.038, "highest_NQR_line_MHz": 0.028}}}, "structure": {"cell": {"a": 3.064, "c": 12.442}, "sites": [["Ti", "2g", 0, 0, 0.362], ["Ti", "2h", "1/3", "2/3", 0.1785], ["Al", "1a", 0, 0, 0], ["P", "1d", "1/3", "2/3", 0.5], ["N", "2i", "2/3", "1/3", 0.2673]], "relaxed_in": "r²SCAN", "starting_structure": "a calculated one from the Open Quantum Materials Database"}, "ground_state": {"method": "r²SCAN", "program": "dft", "energy_above_hull_meV_per_atom": 82, "magnetic_order": "none"}, "notes_on_the_results": {"notes": ["By Löwdin's projections, Al's p orbital along the axis of Vzz holds 1.06 electrons, and the two across it 0.69 each on average. These counts move charge from anions to cations, so they compare only between sites with like neighbours, and to about 0.03 electron. In our tests such counts followed large changes of a gradient, but not always those of about 10%.", "At Ti1, Ti2, P and N, a coarser mesh of k-points may change the gradient by up to a quarter, or by 0.04 × 10²¹ V/m² where it is small."]}, "run_times": {"this_property": ["r²SCAN single point with electric field gradients (8 atoms, 5,103 k-points): 13 s on 16 vCPUs (AMD EPYC).", "r²SCAN single point with electric field gradients (8 atoms, 2,205 k-points): 20 s on 4 vCPUs (AMD EPYC).", "r²SCAN single point (8 atoms, 1,024 k-points): 18 s on 4 vCPUs (AMD EPYC).", "Together these used 6.0 vCPU-minutes."]}}